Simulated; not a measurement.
{"formula": "BiFeSe", "space_group": "Pbca", "property": "magnetic moments under pressure", "method": {"name": "r²SCAN, from cells of slightly less and more volume with the shape and atoms relaxed, at 0 K", "program": "dft", "known_error": "In our tests of r²SCAN on three strongly magnetic metals, the net moment's fall with pressure was within 12% of the measured one in two of them, but three times too small in YFe₂, and in 29 crystals whose d ln m/d ln V was 1 or more, another meta-GGA found no magnetic order in half, and typically differed by a factor of two in the rest."}, "notes": ["The values leave out spin–orbit coupling.", "The remaining notes are on the crystal's structure and ground state.", "r²SCAN can give a metal moments that are too large, or that the real one lacks, and can choose the wrong order."], "values": {"log_moment_slope_with_log_volume": 0.72, "hydrostatic_bulk_modulus_GPa": 58.7}, "structure": {"cell": {"a": 6.531, "b": 6.537, "c": 12.654}, "sites": [["Fe", "8c", -0.0195, 0.1865, 0.1498], ["Bi", "8c", 0.1406, 0.6833, 0.5654], ["Se", "8c", 0.1248, 0.0547, 0.3188]], "relaxed_in": "r²SCAN", "starting_structure": "a guess, made by putting other elements into a known structure and scaling its cell"}, "ground_state": {"method": "r²SCAN", "program": "dft", "energy_above_hull_meV_per_atom": 240, "magnetic_order": "antiferromagnetic"}, "notes_on_the_results": {"notes": ["With 2% less and more volume (steps of 0.02 in ln V), and the shape and atoms relaxed, in the same magnetic order, the pressure changes by +1.22 and −1.13 GPa, which is a bulk modulus of 58.7 GPa. Each 1% of volume changes a by 0.32%, b by 0.25% and c by 0.44%.", "The integral of the spin density's size, which is 1.14 μB per atom, changes by −1.47% when squeezed and by +1.40% when stretched, so d ln m/d ln V is 0.72.", "The remaining notes are on the crystal's structure and ground state.", "Another structure of this formula, one built by analogy with a form of FeSbSe, in space group P2_1/c, lies 26 meV per atom below the crystal."]}, "run_times": {"this_property": ["r²SCAN relaxation in a fixed cell, 8 runs (24 atoms, 180 k-points, spin-polarised): from 2.4 min (1 step) to 8.3 min (4 steps) on 16 vCPUs, summing to 40 min."]}}